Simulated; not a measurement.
{"formula": "FeSn2", "space_group": "I4/mcm", "property": "core-level shift in X-ray photoemission", "of": {"line": "Sn 3d", "reference": "white tin, in space group 141"}, "method": {"name": "r²SCAN without spin–orbit coupling, with a core electron lifted to the Fermi level on one atom in a supercell of 24 atoms, and the valence electrons relaxed (ΔSCF). Our own script subtracts the reference crystal's result", "program": "VASP 6.6.1", "known_error": "Our only tests on magnets were ten lines of Fe, Co, Ni, NiO, Co₃Sn₂S₂, CuBi₂O₄ and VN (to which r²SCAN gives moments), of which divalent Cu's lay 1.5 eV below the measured one, and the others from 0.7 below to 0.4 above, while in ionic oxides without moments most lines were about 1 eV too high."}, "notes": ["A positive shift is a higher binding energy than the reference's. The initial-state part is from the level's depth in the ground state, and the screening part is positive where the hole is screened less well than in the reference. Satellites, vibrations and surfaces are left out.", "The level's depth is from the crystal's own cell, and the screening part from two runs of the supercell with the same settings, with the hole and without. There the hole's atom is a species of its own, and the others may have softer PAW files.", "The reference was calculated at its measured structure.", "The remaining notes are on the crystal's structure and ground state.", "r²SCAN puts the magnetic metals Cr, Fe and Co too low in energy beside many of their compounds, so one that has been made can seem unstable, most of all where that element is among its competing phases. r²SCAN puts grey tin, the reference for Sn, about 0.1 eV per atom too far below white tin, the metal (against the real difference in Mehl et al., arXiv:2010.07168). So a metal's formation energy can be about 0.1 eV too high for each Sn atom, as our fit to measured intermetallics also finds, with a wide scatter. That changes its energy above the hull only where elemental Sn is a competing phase.", "r²SCAN can give a metal moments that are too large, or that the real one lacks, and can choose the wrong order."], "structure": {"cell": {"a": 6.589, "c": 5.311}, "sites": [["Fe", "4a", 0, 0, 0.25], ["Sn", "8h", 0.1611, 0.6611, 0]], "relaxed_in": "r²SCAN", "starting_structure": "a measured one from the Crystallography Open Database"}, "values": {"binding_energy_from_the_fermi_level_eV": 485.19, "binding_energy_shift_eV": 0.29, "initial_state_part_eV": 0.08, "screening_part_eV": 0.21, "counted_from": "the Fermi level", "reference_counted_from": "the Fermi level"}, "ground_state": {"method": "r²SCAN", "program": "our DFT code", "energy_above_hull_meV_per_atom": 124, "magnetic_order": "antiferromagnetic"}, "notes_on_the_results": {"notes": ["The spins were started in the crystal's antiferromagnetic order. The reference, white tin, is calculated with no moments allowed, so any shift includes what the moments themselves do."]}, "run_times": {"this_property": ["VASP, r²SCAN ground state with its core levels, 2 runs: 51 s (2 atoms, 4,320 k-points) and 8.9 min (12 atoms, 384 k-points, spin-polarised) on 16 vCPUs.", "VASP, r²SCAN ΔSCF core-level binding energy from a ground state and a core-hole run, 2 runs: 2.8 min (32 atoms, 3×3×3 k-mesh) and 7.2 min (24 atoms, 75 k-points, spin-polarised) on 16 vCPUs.", "Together these used 5.3 vCPU-hours.", "Its runs, timed or not, include those on its reference."]}}